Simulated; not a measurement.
{"formula": "HfO2", "space_group": "P4_2/nmc", "property": "point defect", "of": {"defect": "interstitial C"}, "method": {"name": "DD-RSH-CAM supercell at one k-point, with the atoms relaxed from where r²SCAN left them after a search in PBEsol, and corrected for its size, with r²SCAN's changes of energy in a larger supercell of 144 atoms", "program": "VASP 6.6.1, with our DFT code for the band gap and the permittivities, and pydefect 0.10.1 for the correction", "known_error": "This sort of defect wasn't checked systematically, but donors' levels deeper than 0.1 eV were 0.4 eV from measured ones on average, and anion vacancies' 0.2 eV; those tests had no larger supercell and no relaxation in the hybrid. This method failed a later check on impurities of many sorts, though it would have passed without the cases in Ge. It missed 6 of 24 measured levels, and we allowed at most a fifth. With each missed one put at a band edge, it was off by 19% of the gap on average, and a guess of mid-gap by 28%. That leaves out 82 more, which it hadn't settled or hadn't been run for. Of the 17 in hosts other than Ge it missed 3, and was off by 14%, against that guess's 25%."}, "notes": ["Charges from +4 to 0 were calculated, in a supercell of 60 atoms whose images lie 9.5 Å apart. There, at one mean-value k-point, away from Γ, VASP relaxed 19 defect structures with PBEsol, and then, with r²SCAN, the best at each charge that the defect held. A relaxation stops, often at its first step in the second functional, once it is predicted to gain under 4 meV more in the first or 8 meV in the second, and that gain is counted. One that runs out of steps may have up to 50 meV left. The size correction (after Kumagai and Oba) uses a static permittivity of 17 to 174 by axis.", "VASP then relaxed the perfect cell and five of the defect's structures in DD-RSH-CAM, on the same lattice. The perfect cell's atoms moved by up to 0.02 Å, which gained 0.03 eV, and the defect's structures were given the same moves beforehand. The valence-band top is the perfect cell's highest level, moved by r²SCAN's step from its k-point to the true top. The gap of 7.40 eV is DD-RSH-CAM's by our DFT code on r²SCAN's structure, plus the 0.03 eV by which relaxing widened it at the cell's k-point. These values leave out spin–orbit coupling, which hardly changes the ground state's gap. DD-RSH-CAM's share of exact exchange falls from 100% at short range to 21% at long range, which is the inverse of the crystal's electronic permittivity, and is half way between at 0.3 Å. Where a band edge is made of d levels whose shell isn't full, DD-RSH-CAM's gap can be far too wide: by 1 to 3 eV in the monoxides from MnO to NiO (Liu et al., 2020, J. Phys.: Condens. Matter 32, 015502). In our tests it is 0.7 eV too wide in TiO₂, whose shell is empty, and in LiCoO₂, whose cobalt has no moment, it is 6.5 eV where HSE06 gives 4.2.", "Each charge's spin was chosen at a k-point that splits degenerate levels, and in PBEsol unless another came close there, so a higher one may be the true one. Only its likeliest places were calculated, so a lower one may have been missed. Only the nearest neighbours are listed, so longer bonds may be left out.", "The remaining notes are on the crystal's structure and ground state.", "The gap in r²SCAN is typically 20 to 30% too narrow, by our tests."], "caution": "Some of these results are doubtful; see the notes after them.", "values": {"host_band_gap_eV": 7.4, "stable_charges": null, "transition_levels": [{"charges": "+4/+1", "above_valence_band_eV": null, "below_conduction_band_eV": null}, {"charges": "+1/0", "above_valence_band_eV": 4.74, "below_conduction_band_eV": 2.65}]}, "structure": {"origin_choice": 2, "cell": {"a": 3.577, "c": 5.203}, "sites": [["Hf", "2a", 0.75, 0.25, 0.75], ["O", "4d", 0.25, 0.25, 0.0539]], "relaxed_in": "r²SCAN", "starting_structure": "a calculated one from the Materials Project"}, "ground_state": {"method": "r²SCAN", "program": "our DFT code", "energy_above_hull_meV_per_atom": 48, "magnetic_order": "none"}, "notes_on_the_results": {"notes": ["The study in r²SCAN has these doubts. The closed shell at a charge of +2 came out unstable beside a stable open one, from whose structure it wasn't started. So a lower form or spin of it may have been missed, and its energy and levels aren't settled. The hybrid started only from its structures, so a level beside a charge of +2 isn't settled here either.", "With r²SCAN, VASP also relaxed the states that are stable or nearly so in a larger supercell, of 144 atoms whose images lie 12.6 Å apart, and corrected them likewise. That changed their energies by −0.12 eV at +4, −0.16 eV at +3, −0.15 eV at +2, −0.30 eV at +1 and −0.04 eV at 0. DD-RSH-CAM wasn't run in that cell, and its energies at those charges are given the same changes. A still larger cell might move a level by up to as much again, either way.", "As the Fermi level rises through the gap, the defect's charge seems to go from +4 to +1, then 0. (+4/+1) isn't settled, and came out 4.62 eV above the valence-band top and 2.78 eV below the conduction-band bottom. It takes more than one electron at once (negative U), and there the charge +3 lies 0.81 eV higher and +2 lies 0.14 eV higher. (+1/0) lies 4.74 eV above the valence-band top and 2.65 eV below the conduction-band bottom. No negative state was found to be stable in the gap.", "Counting from the valence-band top, the study from r²SCAN's energies, in HSE06's gap of 6.4 eV, has (+4/+1) at 3.71 eV; (+1/0) at 4.02 eV. That puts (+4/+1) 2.66 eV and (+1/0) 2.35 eV below HSE06's conduction-band bottom. Not all of that study's levels are settled.", "At a charge of +1, with one unpaired electron and 52% of the atoms' spin on one C, it has 2 O at 1.39 Å. At a charge of 0, it has 2 O at 1.46 Å. At a charge of +4, it has 4 O at 1.35 to 1.39 Å.", "At a charge of +2 it can rearrange, but the best such structure that was found misses being stable by 0.14 eV where it comes nearest: it has 3 O at 1.39 to 1.43 Å, and one O atom has moved 0.9 Å towards it.", "The defect's own relaxation in DD-RSH-CAM gained 0.09 eV at +4, 0.07 eV at +3, 0.05 eV at +2, 0.05 eV at +1 and 0.05 eV at 0.", "The following capture's numbers are only for information, and aren't settled, since one of its two states isn't counted as stable. At a charge of +1 the defect can capture a hole from the valence-band top, which frees 4.48 eV. The atoms then move, by 19.0 amu^½ Å in mass-weighted distance, and give 1.79 eV to phonons, so the emission peaks at 2.70 eV. Of that relaxation, 0.58 eV is the correction for the cell's size, mostly for the ions' polarisation beyond it. The motion and its forces are only those within the cell. By the forces that set off that motion, the phonons' mean energy is 84 meV, and so the Huang–Rhys factor is 21. That makes the band 0.91 eV wide at half its height in the cold, and 0.95 eV at 300 K. The two states' parabolas cross 1.0 eV up, which is the classical barrier to capture without light. Any error in DD-RSH-CAM's gap passes into these energies. This capture is at the level (+2/+1), 4.48 eV above the valence-band top and 2.91 eV below the conduction-band bottom. That isn't among the levels above, since the state at a charge of +2 misses being stable by 0.14 eV where it comes nearest. In that state, it has 3 O at 1.39 to 1.43 Å, and one O atom has moved 0.9 Å towards it.", "No run was made at a negative charge, since the search stops where PBEsol shows no level of the defect's own for more electrons, so such a state isn't ruled out.", "This defect has no settled list of stable charges in r²SCAN, HSE06 or DD-RSH-CAM, so the functionals aren't compared on those, or on whether it has donor or acceptor levels. The one level that can be compared is (+1/0): r²SCAN, HSE06 and DD-RSH-CAM put it 63%, 63% and 64% of the way up their gaps, and differ by 1% of the gap. Levels that aren't settled in r²SCAN, HSE06 or DD-RSH-CAM are left out of this comparison, and the functionals may differ more on those. These results aren't independent: each hybrid starts from r²SCAN's structures and spins and tries no other charge, and r²SCAN takes HSE06's band edges.", "The remaining notes are on the crystal's structure and ground state.", "The crystal lies 48 meV per atom above another structure of this formula, a measured one (COD 1528988) in space group P2_1/c."]}, "run_times": {"this_property": ["Our DFT code, r²SCAN DFPT permittivity and Born charges with their ground state (6 atoms, 150 k-points, further k-points of its own for the field's response): 22 s on 4 vCPUs (Intel Xeon).", "Our DFT code, RPA@r²SCAN dielectric matrix at one q-point with its ground state (6 atoms, 8 k-points, 597 empty bands, 150 eV screening cutoff): 4 s on 4 vCPUs (AMD EPYC).", "Our DFT code, DD-RSH-CAM single point (6 atoms, 72 k-points): 6 s on 16 vCPUs (AMD EPYC).", "Our DFT code, DD-RSH-CAM's screened stand-in single point with band energies (6 atoms, 72 k-points, bands at 3 k-points): 11 s on 16 vCPUs (AMD EPYC).", "Our DFT code, r²SCAN single point (6 atoms, 150 k-points): 5 s on 4 vCPUs (AMD EPYC).", "Our DFT code, HSE06 single point with band energies (6 atoms, 72 k-points, bands at 3 k-points): 16 s on 16 vCPUs (AMD EPYC).", "Our DFT code, r²SCAN single point with band energies (6 atoms, 256 k-points, bands at 4 k-points): 7 s on 4 vCPUs (AMD EPYC).", "Our DFT code, r²SCAN DFPT Γ-point phonons, permittivity and Born charges with their ground state (6 atoms, 150 k-points, further k-points of its own for the field's response): 28 s on 4 vCPUs (AMD EPYC).", "pydefect, finite-size charge corrections, 29 runs: 2 to 4 s each on 4 vCPUs, summing to 81 s.", "Its runs, timed or not, include those on the perfect crystal, and the semilocal search for the defect's structures."]}}